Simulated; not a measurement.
{"formula": "AlAs", "space_group": "F-43m", "property": "the band gap in the modified Becke–Johnson potential, a semilocal stand-in for a hybrid", "method": {"name": "the mBJ potential, starting from the crystal as relaxed in r²SCAN", "program": "VASP 6.6.1", "run_in": "mBJ", "in_general": "Tran and Blaha's potential (2009) is made for gaps. It is self-consistent on the ground state's structure and magnetic order, without spin–orbit coupling. In our tests against measured gaps, it erred by 0.2 eV without bias for 29 common s–p semiconductors, where r²SCAN was 0.55 too low. mBJ averaged 0.7 too low for wide-gap insulators, 0.4 for empty d shells and 1.3 for copper(I). Open d shells can be far off. VASP gives the potential and its levels, and our own scripts find the band edges.", "caveats": ["The authors of mBJ fitted its two parameters to the measured band gaps of 23 solids, and this crystal may have been among them."]}, "structure": {"cell": {"a": 5.678}, "sites": [["Al", "4a", 0, 0, 0], ["As", "4c", 0.25, 0.25, 0.25]], "relaxed_in": "r²SCAN", "starting_structure": "a measured one from the Crystallography Open Database"}, "values": {"band_gap_in_mBJ_in_eV": 2.19, "excess_of_the_least_direct_gap_over_the_band_gap_in_mBJ_in_eV": 0.77}, "notes_on_the_results": {"notes": ["Band gap in mBJ, by VASP, on the structure that r²SCAN gave: 2.19 eV, indirect, from Γ to X. The least direct gap is 2.96 eV, at Γ.", "The potential's strength c, which follows from the cell's mean of |∇ρ|/ρ, is 1.18. Becke and Johnson's own potential has c = 1.", "Band gap in r²SCAN itself, by our DFT code in the ground state: 1.81 eV, indirect, from Γ to X."]}, "run_times": {"this_calculation": ["VASP, mBJ ground state and band-edge search (2 atoms, 6×6×6 k-mesh): 33 s on 16 vCPUs (AMD EPYC)."]}}